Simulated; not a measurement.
{"formula": "FeOCl", "space_group": "Pmmn", "property": "one free layer's structure and bands, and the energy to peel it off the crystal", "method": {"name": "r²SCAN+U+rVV10 (U = 2.5 eV on Fe), with HSE06 for the gap that is marked so", "program": "dft", "known_error": "Layers with moments or a Hubbard U are all but untested against measurement, and in our tests of r²SCAN+rVV10 on others its exfoliation energies lay within the wide scatter of measurements for three crystals and 35% under the one measurement for a fourth, the gaps of 11 monolayers were on average a fifth narrower than tunnelling spectra give on a substrate (which itself narrows them), and the ionisation energies of three dichalcogenides were within 0.15 eV of the usual values on a substrate, so that with the narrow gaps their affinities came out 0.4 to 0.6 eV too large, while wide-gap BN's ionisation energy was 1.5 eV too small. Those tests were all without HSE06."}, "notes": ["The gap is called direct or indirect in the zone of the layer's magnetic cell.", "X lies along the layer's a, and Y along its b.", "The layer's gap and levels depend on the Hubbard U, and on the program: in our tests on three such layers, two programs' gaps differed by 0.03 to 0.5 eV.", "The layer's values leave out spin–orbit coupling.", "The free layer keeps the order of spins that it has within the crystal, and no other was tried.", "The crystal's spins or orbitals distort it. The bulk structure given here averages that out, but the layer keeps it, and its strain and contacts are counted from the distorted crystal.", "The shortest contact between the crystal's layers is Cl–Cl.", "The layer was relaxed with about 14 Å of vacuum between its images, keeping its symmetry, and wasn't tested for distortions or unstable vibrations. Its cell is converged to about 0.3% by its stress, with any steps made between relaxations in fixed cells.", "The space group and the ground state are the bulk crystal's, as are the sizes of the errors in the later notes, though their warnings about the method hold for the layer too.", "The remaining notes are on the crystal's structure and ground state.", "In our tests on oxides, the gap in r²SCAN with a U missed measured ones by 0.5 eV on average, and was about as often too wide as too narrow.", "r²SCAN+U+rVV10 can choose the wrong magnetic order, or give one to a crystal that really has none."], "caution": "Some of these results are doubtful; see the notes after them.", "values": {"exfoliation_energy_meV_per_Å2": 14.7, "exfoliation_energy_meV_per_atom": 30, "layer_band_gap_eV": 2.19, "layer_gap_is_direct": null, "layer_least_direct_gap_eV": 2.2, "layer_least_direct_gap_at": "Y", "layer_band_gap_hse06_eV": 2.98, "layer_ionisation_energy_eV": 7.81, "layer_electron_affinity_eV": 5.62, "layer_magnetic_order": "antiferromagnetic", "layer_thickness_between_outermost_nuclei_Å": 5.25, "layer_strain_when_freed_percent": 0.0, "layer_spacing_in_the_crystal_Å": 7.9, "shortest_contact_between_layers_Å": 3.64}, "structure": {"free_layer": {"layer_group_in_its_standard_setting": "p2_1/m11", "cell": {"a": 3.297, "b": 7.559, "gamma": 90.0}, "columns": ["element", "x", "y", "height_Å", "moment_within_its_sphere_μB"], "atoms": [["Fe", 0.75, 0.1236, -0.914, -3.89], ["Fe", 0.75, 0.6236, -0.914, 3.89], ["Fe", 0.25, 0.3764, 0.914, 3.89], ["Fe", 0.25, 0.8764, 0.914, -3.89], ["O", 0.75, 0.3735, -0.378, 0.18], ["O", 0.75, 0.8735, -0.378, -0.18], ["O", 0.25, 0.1265, 0.378, -0.18], ["O", 0.25, 0.6265, 0.378, 0.18], ["Cl", 0.25, 0.1227, -2.626, -0.18], ["Cl", 0.25, 0.6227, -2.626, 0.18], ["Cl", 0.75, 0.3773, 2.626, 0.18], ["Cl", 0.75, 0.8773, 2.626, -0.18]], "relaxed_in": "r²SCAN+U+rVV10 (U = 2.5 eV on Fe)"}, "bulk_crystal": {"origin_choice": 2, "cell": {"a": 3.297, "b": 3.779, "c": 7.9}, "sites": [["Fe", "2a", 0.25, 0.25, 0.1155], ["O", "2b", 0.25, 0.75, 0.048], ["Cl", "2b", 0.25, 0.75, 0.668]], "relaxed_in": "r²SCAN+U+rVV10 (U = 2.5 eV on Fe)", "starting_structure": "a measured one from the Crystallography Open Database"}}, "ground_state": {"method": "r²SCAN+U+rVV10", "program": "dft", "energy_above_hull_meV_per_atom": 1, "magnetic_order": "antiferromagnetic"}, "notes_on_the_results": {"notes": ["The layer's gap comes out indirect, with its valence top at Y and its conduction bottom at Γ, but by under 0.1 eV, too little for the method to settle.", "In HSE06, by the DFT code, at the same positions and without spin–orbit coupling, the layer's gap is 2.98 eV. The crystal's gap in HSE06 is 2.93 eV.", "The cell given is the layer's magnetic one, with 2 times the area of its chemical cell.", "The remaining notes are on the crystal's structure and ground state.", "In its magnetic order, a distortion strains the crystal by up to 0.3%, which is averaged out in the structure that is given."]}, "run_times": {"this_property": ["r²SCAN+U+rVV10 single point, 3 runs (12 atoms, 84 k-points, spin-polarised): 6 to 10 s each on 16 vCPUs (AMD EPYC), summing to 23 s.", "r²SCAN+U+rVV10 single point, 2 runs (12 atoms, 21 k-points, spin-polarised, cell with vacuum): 15 to 16 s each on 4 vCPUs (AMD EPYC).", "r²SCAN+U+rVV10 relaxation in a fixed cell, 3 runs (12 atoms, 21 k-points, spin-polarised, cell with vacuum): from 8 s (3 steps) to 11 s (5 steps) on 16 vCPUs (AMD EPYC), summing to 28 s.", "r²SCAN+U+rVV10 single point with band energies, 3 runs (12 atoms, 21 k-points, spin-polarised, cell with vacuum): from 10 s (bands at 10 k-points) to 20 s (bands at 52 k-points) on 16 vCPUs (AMD EPYC), summing to 45 s.", "HSE06 single point with band energies, 2 runs (12 atoms, spin-polarised): 31 s (32 k-points, bands at 3 k-points) and 37 s (21 k-points, bands at 4 k-points, cell with vacuum) on 16 vCPUs (AMD EPYC).", "Together these used 46 vCPU-minutes."]}}